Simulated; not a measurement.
{"formula": "NbIr", "space_group": "P4/mmm", "property": "the elastic constants, and the bulk, shear and Young's moduli", "method": {"name": "small strains, starting from the crystal as relaxed in rev-vdW-DF2", "program": "VASP 6.6.1", "run_in": "rev-vdW-DF2", "as_run": ["VASP strained the relaxed crystal, in rev-vdW-DF2."], "in_general": "The cell is strained slightly along each independent direction, its atoms are relaxed, and the elastic constants are read from the stresses, in the ground state's own method and magnetic order. The moduli are Hill's means for a dense polycrystal at 0 K. They say how a perfect crystal gives at first, and nothing of when it yields or breaks. Our DFT code, VASP or ABINIT gives the forces and stresses, and our own scripts fit the constants to them. Outside our DFT code they also relax the atoms, and they correct VASP's stress for its cutoff."}, "notes": ["VASP strained the relaxed crystal, in rev-vdW-DF2."], "structure": {"cell": {"a": 2.859, "c": 3.876}, "sites": [["Nb", "1a", 0, 0, 0], ["Ir", "1d", 0.5, 0.5, 0.5]], "relaxed_in": "rev-vdW-DF2", "starting_structure": "a measured one from the Crystallography Open Database"}, "values": {"bulk_modulus_in_GPa": 271, "shear_modulus_in_GPa": 110, "Young's_modulus_in_GPa": 291}, "notes_on_the_results": {"notes": ["Elastic constants in GPa (atoms relaxed under strains of about 2%, x along a and y in the plane of a and b): C₁₁ = 452, C₁₂ = 142, C₁₃ = 199, C₃₃ = 456, C₄₄ = 138, C₆₆ = 49.2.", "A polycrystal, by Hill's mean: bulk modulus 271 GPa, shear modulus 110 GPa, Young's modulus 291 GPa, Poisson's ratio 0.32."]}, "run_times": {"this_calculation": ["The learned potential PET-OMat, finite-difference Hessian to precondition DFT's relaxation, 4 runs (2 atoms): 1 s each on 4 vCPUs (Intel Xeon), summing to 4 s.", "VASP, rev-vdW-DF2 relaxation in a fixed cell for the elastic constants, 4 runs (2 atoms, 16,464 k-points, 1 step): 3.6 to 44 min each on 16 vCPUs, summing to 79 min.", "Together these used 21 vCPU-hours."]}}